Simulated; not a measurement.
{"formula": "Ca2(Se2O5)(SeO3)", "space_group": "P-1", "property": "point defect", "of": {"defect": "Cl on O's site", "site": ["O", "2i", 0.2486, 0.0731, 0.9628]}, "method": {"name": "r²SCAN supercell at one k-point, searched from several starting structures in PBEsol, corrected for its size, and set against HSE06's band edges", "program": "VASP 6.6.1, with our DFT code for the band edges and the permittivity, and pydefect 0.10.1 for the correction"}, "notes": ["The remaining notes are on the crystal's structure and ground state.", "The gap in r²SCAN is typically 20 to 30% too narrow, by our tests."], "caution": "Some of these results are doubtful; see the notes after them.", "structure": {"cell": {"a": 5.521, "b": 8.255, "c": 8.725, "alpha": 92.8, "beta": 95.91, "gamma": 97.33}, "sites": [["Ca", "2i", 0.2079, 0.3392, 0.0381], ["Ca", "2i", 0.258, 0.5442, 0.6525], ["Se", "2i", 0.225, 0.1774, 0.4207], ["Se", "2i", 0.2734, 0.9435, 0.8177], ["Se", "2i", 0.3242, 0.6899, 0.2396], ["O", "2i", 0.0054, 0.0222, 0.3112], ["O", "2i", 0.0484, 0.3147, 0.4782], ["O", "2i", 0.0484, 0.5733, 0.1788], ["O", "2i", 0.1819, 0.7547, 0.8702], ["O", "2i", 0.2486, 0.0731, 0.9628], ["O", "2i", 0.3674, 0.2668, 0.2798], ["O", "2i", 0.4114, 0.6267, 0.4159], ["O", "2i", 0.4903, 0.4178, 0.86]], "relaxed_in": "r²SCAN", "starting_structure": "a calculated one from the Materials Project"}, "values": {"host_band_gap_eV": 4.92, "stable_charges": [1, 0, -1], "transition_levels": [{"charges": "+1/0", "above_valence_band_eV": 2.36, "below_conduction_band_eV": 2.57}, {"charges": "0/-1", "above_valence_band_eV": 3.01, "below_conduction_band_eV": 1.92}], "formation_energy_with_fermi_level_at_valence_band_top_eV": {"+1": -0.32, "0": 2.04, "-1": 5.04}, "formation_energy_with_fermi_level_in_mid_gap_eV": 2.04, "growth_for_these_energies": {"favours_the_defect": "most", "chemical_potentials_from_elements_at_0_K_eV": {"Cl": -1.2, "O": -1.24}, "in_equilibrium_with": ["Cl₂ gas at 1000 K and 1 bar", "elemental Se", "solid CaSeO₃ from the Materials Project"]}, "unpaired_electrons": {"+1": 0, "0": 1, "-1": 0}, "capture_of_a_carrier": {"charge_before": 1, "captures": "electron", "zero_phonon_line_eV": 2.57, "relaxation_energy_eV": 1.84, "mean_phonon_energy_meV": 39, "huang_rhys_factor": 46.9, "classical_barrier_to_nonradiative_capture_eV": 0.07, "emission_peak_if_radiative_eV": null, "emission_width_at_300_K_eV": null}}, "ground_state": {"method": "r²SCAN", "program": "our DFT code", "energy_above_hull_meV_per_atom": 0, "magnetic_order": "none"}, "notes_on_the_results": {"notes": ["Charges from +1 to −1 were calculated, in a supercell of 78 atoms whose images lie 10.5 Å apart. There, at one mean-value k-point, away from Γ, VASP relaxed 13 defect structures with PBEsol, and then, with r²SCAN, the best at each charge that the defect held. A relaxation stops, often at its first step in the second functional, once it is predicted to gain under 4 meV more in the first or 8 meV in the second, and that gain is counted. One that runs out of steps may have up to 50 meV left. The size correction (after Kumagai and Oba) uses a static permittivity of 6.0 to 11.7 by axis. Of three sites it is on the one that is lowest at a charge of +1, by 0.30 and 0.63 eV in PBEsol. Its other charges were started only there, and on another site its levels may differ. Of the eight sites that O has, only three were calculated.", "Aligned by the mean electrostatic potential, HSE06's valence-band top lies 0.60 eV below r²SCAN's, and its conduction-band bottom 0.40 eV above r²SCAN's, whose gap is 3.93 eV with the supercell's settings. Unless it is said below, a deep level stays put while those edges move, so its depth changes by that edge's shift.", "At a charge of +1, it has 1 Se at 2.23 Å and 1 Ca at 2.71 Å, where O had 1 Se at 1.65 Å and 1 Ca at 2.31 Å, and lies 0.5 Å off the site. At a charge of 0, with one unpaired electron and 54% of the atoms' spin on one Se, it has 1 Ca at 2.61 Å, 2 Se at 2.66 to 2.80 Å and 4 O at 2.91 to 3.12 Å, where O had 1 Se at 1.65 Å, 1 Ca at 2.31 Å and 4 O at 2.68 to 3.18 Å, and lies 0.5 Å off the site, and one Se atom has moved 0.8 Å away from the defect's site. At a charge of −1, it has 2 Se at 2.56 to 3.05 Å, 1 Ca at 2.63 Å and 4 O at 2.83 to 3.10 Å, where O had 1 Se at 1.65 Å, 1 Ca at 2.31 Å and 3 O at 2.68 to 3.18 Å, and lies 0.8 Å off the site, and one Se atom has moved 1.0 Å away from the defect's site.", "At a charge of +1 the defect can capture an electron from the conduction-band bottom, which frees 2.57 eV. The atoms then move, by 6.3 amu^½ Å in mass-weighted distance, and give 1.84 eV to phonons, so the emission peaks at 0.72 eV. Of that relaxation, 0.33 eV is the correction for the cell's size, mostly for the ions' polarisation beyond it. The motion and its forces are only those within the cell. By the forces that set off that motion, the phonons' mean energy is 39 meV, and so the Huang–Rhys factor is 47. That makes the band 0.63 eV wide at half its height in the cold, and 0.79 eV at 300 K. The two states' parabolas cross 0.07 eV up, which is the classical barrier to capture without light. Any error in HSE06's gap passes into these energies. Stiff modes rule the phonons' mean energy, so the Huang–Rhys factor is a lower bound. By these energies so much of what the capture frees goes to phonons that it would hardly give light, so its peak and width are only for information. The electron is taken from its band's edge, though by this method it first traps itself in this crystal, by at least 1.56 eV, which would lower the zero-phonon line by as much. In our tests in GaN, this method's emission peaks were 0.15 to 0.9 eV too low.", "Cl₂ and O₂ are taken as no richer than at 1000 K and 1 bar, and all else is at 0 K. With the Fermi level less than 0.32 eV above the valence-band top its energy is below zero, so it would form until it had pushed the Fermi level back. The supercell's shape and volume were held, and the strain around this Cl reaches its images, so the formation energies may be too high or too low.", "Only the nearest neighbours are listed, so longer bonds may be left out. HSE06 often makes so wide a gap too narrow, by a few tenths of an eV or, in the widest, by over 2 eV, so levels may lie further from one edge or both than is given, and one just inside the true gap may be missed. The edges' error also passes into the formation energies of charged states, and of those with a shallow or localised carrier."], "on_the_method": {"known_error": "Twenty donors' levels were 0.15 eV from measured ones on average, but the seven deeper than 0.1 eV were 0.4 off and the worst 1.4; formation energies were 0.5 eV off for Schottky and Frenkel pairs, nearly all in halides, and a like calculation of neutral oxygen vacancies was 0.8 eV off."}}, "run_times": {"this_property": ["Our DFT code, r²SCAN single point (26 atoms, 24 k-points): 18 s on 4 vCPUs (AMD EPYC).", "Our DFT code, HSE06 single point with band energies (26 atoms, 18 k-points, bands at 2 k-points): 3.3 min on 16 vCPUs (AMD EPYC).", "Our DFT code, r²SCAN single point with band energies (26 atoms, 64 k-points, bands at 4 k-points): 13 s on 16 vCPUs (AMD EPYC).", "Our DFT code, r²SCAN DFPT Γ-point phonons, permittivity and Born charges with their ground state (26 atoms, 24 k-points, further k-points of its own for the field's response): 90 s on 16 vCPUs (AMD EPYC).", "pydefect, finite-size charge corrections, 13 runs: 2 to 3 s each on 4 vCPUs (AMD EPYC), summing to 33 s.", "Its runs, timed or not, include those on the perfect crystal, and any on an element, but not those behind its hull of competing phases."]}}